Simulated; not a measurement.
{"formula": "CsRb2AlSb2", "space_group": "Ibam", "property": "Mössbauer parameters", "of": {"nucleus": "121Sb"}, "method": {"name": "r²SCAN+rVV10", "program": "dft", "known_error": "In our tests its isomer shifts missed 16 measured ones by 0.5 mm/s on average, and its quadrupole couplings missed 83 measured ones of various elements, three of them Sb's, by 10% in the median."}, "notes": ["The parameters are for atoms at rest. Velocities are for the γ ray of 37.13 keV. The coupling is eQVzz, for the ground level's tabulated quadrupole moment Q of −543 mb (Stone, IAEA, INDC(NDS)-0833, 2021).", "The isomer shift is against InSb, from the density at the nucleus by a straight line that is fitted to the measured shifts of 16 sites. In our tests that line put InSb itself at +0.47 mm/s, and not at zero. How well it ranks similar crystals hasn't been tested.", "Spin–orbit coupling is left out, which can move the gradients at and beside Sb. In our tests it moved some heavy elements' by next to nothing, and Bi's in Bi₂Se₃ by over half.", "The remaining notes are on the crystal's structure and ground state.", "Without spin–orbit coupling, a narrow gap in r²SCAN+rVV10 of a compound of Sb, Te, Hg or Tl can be too wide as well as too narrow."], "structure": {"cell": {"a": 9.149, "b": 15.042, "c": 7.304}, "sites": [["Cs", "4a", 0, 0, 0.25], ["Rb", "8j", 0.1947, 0.3245, 0], ["Al", "4b", 0.5, 0, 0.25], ["Sb", "8j", 0.1691, 0.5914, 0]], "relaxed_in": "r²SCAN+rVV10", "starting_structure": "a calculated one from the Open Quantum Materials Database"}, "values": {"sites": {"Sb": {"isomer_shift_mm_per_s": 0.83, "quadrupole_coupling_mm_per_s": 7.63, "Vzz_1e21_V_per_m2": -17.4, "asymmetry": 0.39, "Vzz_axis": "at 87° to its shortest bond (to Al)"}}}, "ground_state": {"method": "r²SCAN+rVV10", "program": "dft", "energy_above_hull_meV_per_atom": 23, "magnetic_order": "none"}, "notes_on_the_results": {"notes": ["By Löwdin's projections, Sb's valence shell holds 1.59 s and 4.11 p electrons, of which the p orbital along the axis of Vzz holds 1.55 electrons, and the two across it 1.28 each on average. These counts move charge from anions to cations, so they compare only between sites with like neighbours, and to about 0.03 electron. In our tests such counts followed large changes of a gradient, but not always those of about 10%. In a few test crystals an s electron was worth about −19 mm/s of shift, and a p electron +1."]}, "run_times": {"this_property": ["r²SCAN+rVV10 single point with electric field gradients (12 atoms, 75 k-points): 25 s on 4 vCPUs (Intel Xeon).", "r²SCAN+rVV10 single point (12 atoms, 75 k-points): 48 s on 4 vCPUs (Intel Xeon).", "Together these used 4.9 vCPU-minutes."]}}